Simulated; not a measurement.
{"formula": "MgCu2", "space_group": "Fd-3m", "property": "the elastic constants, and the bulk, shear and Young's moduli", "method": {"name": "small strains, starting from the crystal as relaxed in PBE", "program": "our DFT code", "run_in": "PBE", "as_run": ["The strained cells have a Gaussian smearing of 0.1 eV, on a k-mesh whose supercell is about 100 Å across.", "Our DFT code strained the relaxed crystal, in PBE."], "in_general": "The cell is strained slightly along each independent direction, its atoms are relaxed, and the elastic constants are read from the stresses, in the ground state's own method and magnetic order. The moduli are Hill's means for a dense polycrystal at 0 K. They say how a perfect crystal gives at first, and nothing of when it yields or breaks. Our DFT code, VASP or ABINIT gives the forces and stresses, and our own scripts fit the constants to them. Outside our DFT code they also relax the atoms, and they correct VASP's stress for its cutoff."}, "notes": ["Our DFT code strained the relaxed crystal, in PBE."], "values": {"bulk_modulus_in_GPa": 93, "shear_modulus_in_GPa": 38, "Young's_modulus_in_GPa": 101}, "structure": {"origin_choice": 2, "cell": {"a": 7.041}, "sites": [["Mg", "8a", 0.125, 0.125, 0.125], ["Cu", "16d", 0.5, 0.5, 0.5]], "relaxed_in": "PBE", "starting_structure": "a measured one from the Crystallography Open Database"}, "notes_on_the_results": {"notes": ["Elastic constants in GPa (atoms relaxed under strains of about 2%): C₁₁ = 132, C₁₂ = 73.5, C₄₄ = 45.9.", "A polycrystal, by Hill's mean: bulk modulus 92.9 GPa, shear modulus 38.2 GPa, Young's modulus 101 GPa, Poisson's ratio 0.32.", "The strained cells have a Gaussian smearing of 0.1 eV, on a k-mesh whose supercell is about 100 Å across. A Gaussian smearing of 0.1 eV, as here, can hide a softness that comes from flat bands at the Fermi level, and this calculation tests neither that width nor its k-mesh."]}, "run_times": {"this_calculation": ["Our DFT code, PBE relaxation in a fixed cell for the elastic constants, 2 runs (6 atoms, 21×21×21 k-mesh, 3 steps): 1.9 to 2.9 min each on 16 vCPUs (Intel Xeon)."]}}